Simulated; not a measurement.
{"formula": "Ba3FeN3", "space_group": "P6_3/m", "property": "magnetic ordering temperature, exchange couplings and magnons", "method": {"name": "r²SCAN linear response, with a classical Monte Carlo", "program": "The DFT code and UppASD 6.0.2", "known_error": "On insulators it came within a fifth of the measured ordering temperature for 10 of 16 in our first test, but within a quarter for only 3 of 11 in a second, where it gave 0.5 to 5 times the measured one."}, "notes": ["These values belong to the calculated collinear order, which may well not be the real one, and another order would have others.", "The spins are turned slightly, with all the electrons free to relax, and the energy is mapped on E = −Σ J e·e over pairs of unit vectors, so a positive J favours parallel spins.", "The response is on a k-mesh of 96 points, with 152 empty bands and a smearing of 0.05 eV.", "The model leaves out anisotropy, which can hold a collinear order against a small gain.", "The Curie–Weiss temperature is much rougher than an ordering temperature, and can have the wrong sign where couplings compete.", "A coupling's neighbours are the number of such pairs that an atom of its first site has, on average.", "With the same couplings, quantum spins S would have mean-field and Curie–Weiss temperatures (S + 1)/S times as large as these classical ones.", "For Cr, Mn, Fe and Ni, r²SCAN's couplings are about 1.1 to 1.7 times too strong (judging by Alaei et al., arXiv:2504.15764). Classical spins order too low, which partly hides that in the temperature.", "The remaining notes are on the crystal's structure and ground state.", "r²SCAN can choose the wrong magnetic order, or give one to a crystal that really has none."], "caution": "Some of these results are doubtful; see the notes after them.", "structure": {"cell": {"a": 8.103, "c": 5.556}, "sites": [["Ba", "6h", 0.3634, 0.0837, 0.25], ["Fe", "2c", "1/3", "2/3", 0.25], ["N", "6h", 0.1294, 0.6823, 0.25]], "relaxed_in": "r²SCAN", "starting_structure": "a calculated one from the Materials Project"}, "values": {"neel_temperature_K": null, "mean_field_temperature_K": null, "curie_weiss_temperature_K": -140, "model_keeps_the_order": false, "magnon_bandwidth_meV": null, "mean_spins_with_what_they_induce_μB": {"Fe": 2.17}, "chief_couplings": [{"pair": "Fe–Fe", "distance_Å": 5.44, "neighbours": 6, "spins": "opposed", "J_meV": -1.9}, {"pair": "Fe–Fe", "distance_Å": 5.56, "neighbours": 2, "spins": "parallel", "J_meV": -14.4}, {"pair": "Fe–Fe", "distance_Å": 8.1, "neighbours": 6, "spins": "parallel", "J_meV": 1.1}, {"pair": "Fe–Fe", "distance_Å": 9.56, "neighbours": 6, "spins": "opposed", "J_meV": -0.4}, {"pair": "Fe–Fe", "distance_Å": 9.76, "neighbours": 6, "spins": "opposed", "J_meV": -0.9}, {"pair": "Fe–Fe", "distance_Å": 9.82, "neighbours": 12, "spins": "parallel", "J_meV": 0.45}]}, "ground_state": {"method": "r²SCAN", "program": "dft", "energy_above_hull_meV_per_atom": 0, "magnetic_order": "antiferromagnetic"}, "notes_on_the_results": {"notes": ["With all its spins parallel, the crystal lies 53 meV per spin above this order in r²SCAN, which is far more than in the model. So its spins don't follow the model, and none of these values can be relied on.", "In this calculation it is an insulator.", "All of one atom's couplings add up to: Fe −2.06 meV. In such a sum each counts as positive where it favours this order. The model fades them out between 7 and 14 Å, and each sum is of the faded ones, though the chief couplings are given whole. In the model, parallel spins lie 17 meV per spin above this order, with the structure held.", "Cooled in UppASD, the model ends in a spiral or canted state, 17 meV per spin below this order. In that state the Fe–Fe pairs at 5.44 Å that are opposed in this order have a mean cosine of −0.09, and the Fe–Fe pairs at 5.56 Å that are parallel in this order have a mean cosine of −0.98.", "In a classical Monte Carlo (UppASD) the cooled state orders at 48 K, against 122 K in mean field. Since that state isn't the collinear order that was calculated, neither of its temperatures is given as a value. Couplings from small turns may not hold so far from the calculated order, so they suggest only that turning some spins would lower it.", "The remaining notes are on the crystal's structure and ground state.", "Calculated moments can open a gap as narrow as this crystal's in one that is really a metal, as r²SCAN's do in TaSe₂, though a real gap may also be wider."]}, "run_times": {"this_property": ["r²SCAN single point (14 atoms, 80 k-points, spin-polarised, light settings): 44 s on 4 vCPUs (Intel Xeon).", "r²SCAN single point with exchange couplings (14 atoms, 96 k-points, spin-polarised): 3.6 min on 16 vCPUs (Intel Xeon).", "UppASD, classical Heisenberg Monte Carlo temperature scan with the model's ground state (2 spins and 70 couplings per cell, supercells of some thousands of spins): 43 s on 16 vCPUs (AMD EPYC).", "Together these used 72 vCPU-minutes."]}}